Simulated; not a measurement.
{"formula": "Au2GaBi", "space_group": "R-3m", "property": "orbital make-up of the electronic states", "method": {"name": "r²SCAN, with Löwdin's projections of the states", "program": "our DFT code", "known_error": "In our tests on 61 crystals, our DFT code and VASP agreed within 0.05 eV on a centre and 1 point on a share nine times in ten, but another choice of orbitals often changes a share by 10 to 60% of itself, and typically moves a centre by 0.1 eV, or by 0.3 for an early metal's d and 0.7 for a metal's p."}, "notes": ["Our DFT code projects the states on free atoms' orbitals, made orthogonal by Löwdin's method, and our own script averages over energy, so counts and shares are approximate.", "A shell's centre is the mean energy of the middle 80% of its filled states, over all its element's atoms, and its marks are the means around their 10% and 90% points. Its count includes its share of the bonds, so a formally empty shell has one too.", "Energies are from the Fermi level, and states are counted down to −12 eV, or −17 for Ga 4s, Ga 4p, Bi 6s and Bi 6p. A shell may have gaps between its marks, so its centre is a mean and needn't be a level. Weight in a distant band can pull a mark far out, and the centre too.", "Densities of states are of both spins, and are converged to about 5%, except beside narrow peaks and in dips. Those at the Fermi level are averaged over about 0.1 eV, so beside a steep edge they take in its tail.", "The rest of the states lies in shells that aren't named, such as most elements' outer s, or in no orbital, as between the atoms. Most metals' empty p shells aren't projected on, so their neighbours' counts and shares take in part of that weight.", "These states are calculated without spin–orbit coupling, which would split Au 5d and Bi 6p."], "values": {"filled_shells": {"Au 5d": {"electrons_per_atom": 9.6, "centre_eV": -4.88, "lower_mark_eV": -6.1, "upper_mark_eV": -3.6}, "Ga 4s": {"electrons_per_atom": 1.5, "centre_eV": -6.32, "lower_mark_eV": -8.8, "upper_mark_eV": -1.1}, "Ga 4p": {"electrons_per_atom": 2.2, "centre_eV": -4.01, "lower_mark_eV": null, "upper_mark_eV": -0.5}, "Bi 6s": {"electrons_per_atom": 1.9, "centre_eV": -10.9, "lower_mark_eV": -12.1, "upper_mark_eV": -4.3}, "Bi 6p": {"electrons_per_atom": 3.1, "centre_eV": -3.17, "lower_mark_eV": -6.3, "upper_mark_eV": -0.5}}, "states_at_the_fermi_level_per_eV_per_atom": 0.4, "mean_states_per_eV_per_atom_in_ranges_from_the_fermi_level": {"−1.5 to 0 eV": 0.37, "−0.3 to 0 eV": 0.4, "0 to 0.3 eV": 0.38, "0 to 1.5 eV": 0.4}, "shares_at_the_fermi_level_percent": {"Bi 6p": 39, "Ga 4p": 27, "Au 5d": 12, "Ga 4s": 6, "Bi 6s": 2, "the rest": 15}, "states_at_the_fermi_level_per_eV_per_atom_of_its_element": {"Au 5d": 0.092, "Ga 4s": 0.1, "Ga 4p": 0.43, "Bi 6s": 0.029, "Bi 6p": 0.61}}, "structure": {"cell": {"a": 4.174, "c": 17.282}, "sites": [["Au", "6c", 0, 0, 0.2718], ["Ga", "3a", 0, 0, 0], ["Bi", "3b", 0, 0, 0.5]], "relaxed_in": "r²SCAN", "starting_structure": "a calculated one from the Alexandria database"}, "ground_state": {"method": "r²SCAN", "program": "our DFT code", "energy_above_hull_meV_per_atom": 58, "magnetic_order": "none"}, "notes_on_the_results": {"notes": ["Part of Ga 4p lies far down, among the s bands, which pull its lower mark down to −8.1 eV, so that isn't given as a value.", "Within 1.5 eV of the Fermi level the density of states, per eV and atom and averaged over about 0.1 eV, is highest (0.43) at −0.50 eV. Within 1.5 eV of the Fermi level it is lowest (0.32) at −1.10 eV."]}, "run_times": {"this_property": ["Our DFT code, r²SCAN single point with density of states (4 atoms, 10×10×10 k-mesh, 19×19×19 k-mesh for the density of states): 7 s on 16 vCPUs (AMD EPYC)."]}}